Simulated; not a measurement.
{"formula": "La2Pt3InSi4", "space_group": "P-4m2", "property": "Bader charges", "method": {"name": "r²SCAN, with Bader's analysis of the density", "program": "our DFT code", "known_error": "In our tests on over 100 crystals, our DFT code's and VASP's mean charges of an element differed by 0.01 e in the median, and by about 0.3 e at most, in perchlorates, where our DFT code's match a calculation with all the electrons."}, "notes": ["Sites are numbered by element in the order of the structure's list, and are given only where an element's atoms differ by 0.05 e or more.", "A Bader charge is not an oxidation state: in a salt it's usually smaller, and in an alloy it also counts how the atoms share the space.", "Our own script averages the atoms' charges, and gives any maximum of the density on a bond between two like atoms of a non-metal or metalloid to those atoms.", "Electrons between the atoms, as in an electride, count as an atom's unless the density has a maximum there.", "The values leave out spin–orbit coupling."], "values": {"mean_charges_e": {"La": 1.58, "Pt": -1.72, "In": 0.32, "Si": 0.42}, "charges_of_unlike_sites_e": {"Pt1": -1.26, "Pt2": -1.95, "Si1": 0.87, "Si2": 0.87, "Si3": -0.03}, "mean_basin_volumes_Å3": {"La": 20.7, "Pt": 24.3, "In": 18.4, "Si": 14.5}}, "structure": {"cell": {"a": 4.309, "c": 10.268}, "sites": [["La", "2g", 0, 0.5, 0.2614], ["Pt", "1a", 0, 0, 0], ["Pt", "2g", 0, 0.5, 0.6133], ["In", "1b", 0.5, 0.5, 0], ["Si", "1c", 0.5, 0.5, 0.5], ["Si", "1d", 0, 0, 0.5], ["Si", "2g", 0, 0.5, 0.8492]], "relaxed_in": "r²SCAN", "starting_structure": "a calculated one from the Alexandria database"}, "ground_state": {"method": "r²SCAN", "program": "our DFT code", "energy_above_hull_meV_per_atom": 20, "magnetic_order": "none"}, "run_times": {"this_property": ["Our DFT code, r²SCAN single point with Bader charges (10 atoms, 486 k-points): 40 s on 4 vCPUs (AMD EPYC)."]}}